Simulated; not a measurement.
{"formula": "Cs2Ac2USe6", "space_group": "C2/m", "property": "band gap", "method": {"name": "HSE06, without phonons or spin–orbit coupling", "program": "dft", "known_error": "We have no test on such magnets, and in our tests on four magnetic dioxides of actinides HSE06 missed the measured gap by 0.3 eV on average."}, "notes": ["The least direct gap is taken within one spin.", "Spin–orbit coupling, which is left out, splits a partly filled f shell, and may change this gap markedly.", "Coordinates of k are in the reciprocal axes of the conventional cell.", "The remaining notes are on the crystal's structure and ground state.", "A partly filled 5f shell has several states in r²SCAN, and a calculation can end in one that is up to 0.1 eV per atom above the lowest, with another gap and another ranking of the magnetic orders.", "The ground state's moments on uranium are the spins alone, without the orbital moments that spin–orbit coupling brings. The real moments on uranium, and their order, may be quite different, or they may vanish.", "r²SCAN puts the filled 5f levels of uranium too high and the empty ones too low, so the real gap may be much wider than r²SCAN's.", "r²SCAN+rVV10 can choose the wrong magnetic order, or give one to a crystal that really has none."], "caution": "The crystal's structure or ground state is in some doubt; see the notes after the results.", "structure": {"cell": {"a": 7.74, "b": 13.252, "c": 8.837, "beta": 107.23}, "sites": [["Cs", "4g", 0, 0.1718, 0], ["Ac", "4h", 0, 0.3339, 0.5], ["U", "2c", 0, 0, 0.5], ["Se", "4i", 0.2408, 0, 0.3102], ["Se", "8j", 0.2201, 0.1557, 0.6905]], "relaxed_in": "r²SCAN+rVV10", "starting_structure": "a calculated one from the Alexandria database"}, "values": {"band_gap_eV": 2.56, "gap_type": "indirect", "valence_top_at": "Γ", "conduction_bottom_at": "zone-boundary point k = (0.5, 0.5, −0.5)", "least_direct_gap_eV": 2.63, "least_direct_gap_at": "zone-boundary point k = (0.5, 0.5, −0.5)", "band_gap_with_spin_orbit_eV": null}, "ground_state": {"method": "r²SCAN+rVV10", "program": "dft", "energy_above_hull_meV_per_atom": 52, "band_gap_eV": 0.83, "band_gap_with_spin_orbit_eV": 0.85, "magnetic_order": "ferromagnetic", "kind_of_order_is_decided_in_this_method": false}, "notes_on_the_results": {"notes": ["Both edges belong to the majority spin.", "HSE06 was started in more than one way, since it can stay in whichever state of an open shell it begins with.", "The run that is given began from a filling of the orbitals that a search in PBEsol+U had found, with a U on the d or f orbitals in its semilocal first stage alone.", "It ends 2.8 meV per atom below the state that HSE06 reaches from r²SCAN+rVV10's moments alone, on the same structure.", "Its orbitals have less symmetry than the structure, which wasn't relaxed in that state.", "A distortion would probably widen the gap, and an edge may lie at only some of the k-points that the structure makes equivalent.", "HSE06 with spin–orbit coupling isn't set up here for magnets. The change that the coupling makes in r²SCAN+rVV10 would leave a gap of 2.58 eV, but what it does to this partly filled shell there needn't hold in HSE06.", "The remaining notes are on the crystal's structure and ground state.", "The magnetic order is undecided, since the lowest states are too close to rank with confidence. The spins lie 7.7 Å or more apart and hardly couple, so they would be paramagnetic at all but the lowest temperatures.", "The gap depends on the order: in r²SCAN+rVV10 and on the same k-points, another state, with opposed spins and no net moment, has a gap that is 0.05 eV wider."]}, "run_times": {"this_property": ["HSE06 single point with band energies, 3 runs (11 atoms, 18 k-points, spin-polarised): from 12 min to 49 min (both of those: bands at 8 k-points) on 32 vCPUs (Intel Xeon), summing to 1.7 h.", "PBEsol+U single point, 2 runs (11 atoms, 8 k-points, spin-polarised): 39 s to 1.7 min each on 4 vCPUs (Intel Xeon).", "PBEsol+U search for the lowest filling of the orbitals (11 atoms, 8 k-points, spin-polarised, light settings): 7.0 min on 4 vCPUs (Intel Xeon).", "Together these used 56 vCPU-hours."]}}